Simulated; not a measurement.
{"fragment": "SiHCl2", "formula": "SiHCl2", "covered_by": "Si*, 16 in the cell, or 13.7 a nm²", "face": "CoSi(100)", "about": "Part of a network of reactions for the thermal atomic layer deposition of CoSi on itself. The slab was cut from the crystal at rev-vdW-DF2's lattice (a = 4.419 Å), and is 7.5 Å thick, with its lowest 50% of atoms held and Co and Si outermost. In rev-vdW-DF2 it had the lowest surface energy, by only 1 to 3%, of 29 endings of 6 low-index faces that aren't polar, each in its smallest cell, at chemical potentials midway between those of the film's equilibria with its two neighbouring solids. In rev-vdW-DF2's tests of this slab with Cl, CO and an adatom, a finer k-mesh than the energies' moved an energy of adsorption by up to 0.008 eV (0.5%), a wider cell (where the site was the same) by 0.005 eV (0.3%), and more held layers by 0.01 eV (0.7%), where the percentages are of those energies' mean size. The clean slab has no moment in rev-vdW-DF2, but r²SCAN+rVV10 has a magnetic state that is 20 meV an atom lower, which isn't used.", "method": "Plane-wave PAW DFT in our DFT code. rev-vdW-DF2 made the structures and vibrations, from starts that learned potentials proposed, and r²SCAN+rVV10, optB88-vdW and RPBE are single points on those structures. optB88-vdW is close kin to rev-vdW-DF2, so their agreement shows little. RPBE has no dispersion, so it binds large fragments too weakly, to the slab and to each other. A star marks what is adsorbed. Energies are electronic, with no zero-point energy unless they say so. PET-MAD ran with D3 dispersion. The slab is Co48Si48, with its lowest 48 atoms held, in a cell of 1.17 nm² by 27.5 Å, with a dipole correction. Its k-mesh is 2×2 shifted for structures and 3×3 for energies, which are extrapolated from a Gaussian smearing of 0.2 eV. Each energy had a search for lower electronic states. rev-vdW-DF2's also tested for a magnet, and the other methods have spin only where it found one. In a bond or a structure the slab's atoms are marked (s) and the layer's (l), and z is from the slab's highest atom under the layer alone. Atoms count as bonded within 1.22 times the sum of their covalent radii plus 0.1 Å, and hollows of different stacking aren't told apart. Wavenumbers are with the slab held still, so by the reduced mass the stretch of a bond to one of its atoms is too low, by up to about half where that atom is much the lighter. The layer is held still too, so the stretch of a heavy atom's bond to one of its light atoms can be several times too low. The layer serves as the surface. Its atoms stay near their places in the lowest arrangement found in which all touch the slab, and none of the slab's moves by over about 1.8 Å. Each energy is taken against that layer alone. Whatever the equation names is added to the whole layer. Whether such a layer would form, or last at a process's temperature, isn't tested here.", "the_layer_alone_in_rev-vdW-DF2": {"copies_by_their_bonds": {"Si to 1 Co and 1 Si": 6, "Si to 2 Co and 1 Si": 3, "Si to 1 Co": 2, "Si to 2 Co and 2 Si": 2, "Si to 1 Si": 2, "Si to 2 Co and 3 Si": 1}, "contacts_of_bonding_length_between_copies": {"Si–Si": 22}}, "known_errors": ["Against 9 binding energies of H, O and small molecules on Ru, Rh and Ir, derived from measurements, the mean absolute error was 0.33 eV (29% of the mean size) in rev-vdW-DF2, 0.49 (43%) in r²SCAN+rVV10, 0.33 (29%) in optB88-vdW and 0.29 (25%) in RPBE. In rev-vdW-DF2, all of them were too strong. RPBE's error is mostly that of NH₃ and two alkanes, which it binds too weakly or not at all. In rev-vdW-DF2, 7 differences between them of over 0.2 eV (0.61 on average) were 25% off, and 100% had the right sign. So rev-vdW-DF2 missed our pass mark (0.2 eV and 25%, with differences under 50% off and 85% right in sign). Trends between faces are barely tested. No measured case had a halogen, a precursor or a large ligand, or was on Mo or a compound.", "That check is of clean faces. Among spectators only two values were checked, water's binding among O on Ru and CO's barrier to burning among O on Rh (with 0.44 of a layer, against the measured 0.5), and the mean absolute error was 0.18 eV (20% of the mean size) in rev-vdW-DF2, 0.33 (37%) in r²SCAN+rVV10, 0.18 (21%) in optB88-vdW and 0.27 (30%) in RPBE. These are too few for a pass.", "A lower arrangement may exist. A fragment that is no step's reactant has seldom had such a start.", "Of 161 random states and tops on covered faces, a search twice as long from another seed found one lower by over 0.1 eV for 29 (18%), by 1.12 eV at most, and only a higher one for 25. It found one for 1 of the 2 that had none.", "In 14 random cases with no spin in the narrower cells, VASP's r²SCAN+rVV10 gave the saddles' heights over their two ends within 0.008 eV of this program's on average (1.0% of their mean size), and 0.04 eV at worst."], "search": "The learned potential PET-MAD relaxed 112 starts, and then 64 changes to the lowest. Another learned potential relaxed the lowest again, with more starts. DFT relaxed 5 of the proposed structures.", "reaction": "2 HCl(g) + SiH4(g) → SiHCl2* + 2.5 H2(g)", "its_energy_eV": {"covered": {"rev-vdW-DF2": -2.49, "r²SCAN+rVV10": -2.56, "optB88-vdW": -2.63, "RPBE": -1.95, "range": "0.68 eV, 28% of their mean size (0.14 eV without RPBE)", "signs": "agree"}, "clean": {"rev-vdW-DF2": -3.11, "r²SCAN+rVV10": -3.41, "optB88-vdW": -2.99, "RPBE": -2.01}}, "rise_from_the_clean_face_eV": {"rev-vdW-DF2": 0.62, "r²SCAN+rVV10": 0.85, "optB88-vdW": 0.36, "RPBE": 0.06, "range": "0.79 eV, 167% of their mean size (0.49 eV without RPBE)", "signs": "agree"}, "in_rev-vdW-DF2": {"bonded": "Si to 1 Si", "bonded_on_the_clean_face": "Si to 2 Co and 3 Si; H to 1 Co; Cl to 1 Co", "bonds_to_the_slab_Å": {"Si2–Si(l)": [2.34]}, "own_bonds_Å": {"Cl1–Si2": 2.07, "Si2–H3": 1.49, "Si2–Cl4": 2.07}, "bader_charge_e": -0.16, "bader_charges_e": {"Cl1": -0.74, "Si2": 1.95, "H3": -0.62, "Cl4": -0.74}, "work_function_eV": {"the_layer_alone": 4.54, "with_it": 4.85}, "wavenumbers_cm-1": "15 24 27 98 104 189 300 488 531 708 743 2160", "structure_Å": "Cl1 0.00 0.00 5.57; Si2 -0.06 2.00 5.05; H3 -1.16 2.63 5.82; Cl4 1.71 2.91 5.65; Si(l) -0.15 2.22 2.72"}, "run_times": ["a search for a fragment's layers with the learned potential PET-MAD (120 atoms): 4,148 s on 16 vCPUs (AMD EPYC).", "anneals by molecular dynamics, and relaxations with a learned potential, and not DFT (112 atoms): 157 s on one shared H100.", "relaxations with a learned potential, and not DFT, 2 runs (112 to 116 atoms): 2 to 20 s each on one shared H100.", "rev-vdW-DF2 relaxation of a slab in our DFT code, 10 runs (112 to 116 atoms): 84 to 812 s each on 16 vCPUs (AMD EPYC, Intel Xeon).", "rev-vdW-DF2 single point on a slab in our DFT code, with a search for lower electronic states, 4 runs (112 to 116 atoms): 28 to 1,589 s each on 16 vCPUs (AMD EPYC, Intel Xeon).", "a search for a fragment's poses with the learned potential PET-MAD (116 atoms): 808 s on 16 vCPUs (Intel Xeon).", "r²SCAN+rVV10 single point on a slab in our DFT code, with a search for lower electronic states, 2 runs (112 to 116 atoms): 271 s each on 16 vCPUs (Intel Xeon).", "optB88-vdW single point on a slab in our DFT code, with a search for lower electronic states, 2 runs (112 to 116 atoms): 52 to 64 s each on 16 vCPUs (AMD EPYC).", "RPBE single point on a slab in our DFT code, with a search for lower electronic states, 2 runs (112 to 116 atoms): 66 to 97 s each on 16 vCPUs (AMD EPYC).", "rev-vdW-DF2 force constants of an adsorbate by finite differences in our DFT code (116 atoms): 686 s on 16 vCPUs (Intel Xeon)."]}